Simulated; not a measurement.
{"material": "amorphous SiO₂/largely crystalline HfO₂ with an oxide layer of 50% B and 50% Lu", "family": "dipole layers between amorphous silica and largely crystalline hafnia", "design": {"dopant": "B", "codopant": "Lu", "share": 50}, "added_cations_1e14_per_cm2": {"B": 3.63, "Lu": 3.63}, "method": "Learned potentials made this structure. NEP89 quenched the two films, and PET-MAD relaxed them, and then, with every mass set to 25 u, melted the middle of the stack at 5000 K, held it at 3200 K for 4.5 ps, cooled it to 1400 K in 9 ps and then to 100 K, and relaxed it. r²SCAN at 500 eV (PAW, Γ point, dipole correction) then relaxed it for up to 12 steps, towards 0.12 eV/Å. Atoms tagged 0 stayed where the potentials put them, and those tagged 2 moved as one body. The undoped stacks' and crystalline oxides' values were calculated beforehand in the DFT code, with the same PAW files. A threshold shift is the vacuum step of a blank, which is the same stack with a layer of HfO₂, less this stack's.", "check_against_measurements": "This method missed its check: for six elements, differences between mean shifts were 0.32 V off, where 0.25 was allowed and predicting no change gives 0.44. That supports a large change's direction, and not its size. The other quantities are unchecked. No measured shift was compared for B. No measured shift was compared for Lu.", "limits": "There is no silicon channel, gate metal or fixed charge, and the layer was put at the interface by hand. The potentials have no explicit long-range electrostatics. PET-MAD's energies favour large dipoles more than r²SCAN's do, so it probably exaggerates differences between layers. The slab's free faces can set its gap. The melt's height is fixed by an assumed volume for each oxide, which the added thickness mostly repeats.", "note": "This is one small glass. Its step scatters from glass to glass by 0.6 to 1.2 V, depending on the layer, so only the mean of many is a prediction. A state's shares are as the DFT code divides it among the atoms, and another division would give other shares.", "zero_of_the_shifts": "The blank only adds HfO₂ to HfO₂, which should shift nothing, yet its vacuum step lies 0.26 ± 0.05 V from that of the stack with no layer, for an unknown cause. So the zero of these shifts is unsure by about that much, and those from the blank were mostly more negative than the measured ones. This layer's mean shift is negative from the blank and positive from the stack with no layer, so the calculation doesn't show which way it moves a threshold.", "threshold_shift_of_all_cells_V": {"mean": -0.141, "standard_error": 0.079, "cells": 125, "mean_from_the_stack_with_no_layer": 0.133}, "r2SCAN": {"vacuum_step_hafnia_less_silica_eV": -1.123, "slab_gap_eV": 3.383, "highest_filled_state_shares": {"O": 0.94, "Si": 0.0, "Hf": 0.06, "B": 0.0, "Lu": 0.0}, "lowest_empty_state_shares": {"O": 0.41, "Si": 0.0, "Hf": 0.59, "B": 0.0, "Lu": 0.0}, "threshold_shift_V": -0.172, "largest_force_left_eV_per_angstrom": 0.111, "dopants": {"B": {"effective_coordination_number": 2.7, "oxygen_bond_angstrom": 1.342, "share_of_its_oxygens_on_Si": 0.27, "share_of_its_oxygens_on_Hf": 0.64}, "Lu": {"effective_coordination_number": 5.44, "oxygen_bond_angstrom": 2.213, "share_of_its_oxygens_on_Si": 0.53, "share_of_its_oxygens_on_Hf": 0.58}}, "Si_O_Si_bridges": 40, "oxygens_on_one_Si": 16, "O_O_bonds": 0}, "structure_from_the_learned_potentials": {"cell_angstrom": [10.5, 10.5, 29.0], "elements": "O O Si O O O O Si O O O Si O O O Si O Si Si O O O O O O O Si O Si Si O O O Si O O Si O Si O Si O O O O Si O O Si O Si O O O O Si O O Si O O Si Si O O Si Si O Si Si O O O O Hf O O O O O O O O O Hf Hf O Hf Hf O O Hf O Hf O O O Hf O Hf Hf O O O O O O Hf Hf O O O Hf Hf O O Hf O Hf O O Hf O O O Hf O O O O Hf Hf O Hf O O O Hf O O O O Hf Hf B B O Lu O O O Lu O O O Lu O O O O O B Lu B", "tags": "10001001100001100100101100100110101011111001100111110011100001001111001122121112221222121112211211212121222122111212121122221221111222112111212111111111111111111111", "positions_angstrom": [[6.398, 9.171, 9.967], [10.329, 9.98, 5.547], [3.38, 1.358, 6.25], [6.757, 5.049, 8.444], [0.72, 9.274, 10.056], [6.169, 8.656, 5.747], [4.841, 9.188, 7.93], [3.393, 8.277, 13.123], [9.62, 6.383, 15.26], [3.032, 5.545, 5.322], [8.821, 7.913, 5.623], [7.364, 7.682, 6.291], [7.902, 3.769, 6.475], [3.781, 8.896, 10.098], [0.17, 10.485, 12.372], [0.332, 0.782, 6.366], [10.494, 8.426, 7.656], [4.04, 2.162, 9.287], [10.331, 9.633, 8.745], [9.469, 2.91, 8.472], [9.573, 3.833, 11.051], [4.723, 3.605, 9.072], [4.783, 6.368, 9.52], [4.907, 0.839, 9.759], [10.488, 4.592, 6.767], [1.016, 7.548, 5.357], [10.358, 3.288, 9.752], [3.54, 8.05, 5.985], [9.413, 3.357, 6.911], [3.872, 7.324, 10.441], [1.13, 3.006, 12.58], [0.295, 0.471, 7.969], [0.612, 1.944, 10.295], [10.304, 8.426, 6.025], [2.353, 6.631, 10.283], [1.853, 0.997, 5.93], [0.577, 9.156, 11.668], [3.346, 6.497, 19.461], [3.897, 0.801, 13.171], [9.412, 4.563, 13.576], [1.827, 2.038, 11.382], [9.912, 2.078, 6.043], [6.963, 6.157, 5.987], [5.768, 4.684, 11.175], [0.854, 4.51, 9.242], [3.625, 4.202, 6.088], [1.872, 6.428, 7.488], [8.265, 10.488, 14.498], [7.739, 8.528, 9.329], [4.174, 7.349, 12.021], [5.556, 4.902, 9.588], [2.644, 0.836, 12.078], [3.558, 1.579, 7.857], [3.666, 2.724, 5.399], [6.743, 3.812, 13.412], [4.99, 9.757, 9.425], [3.133, 7.395, 14.445], [4.324, 0.111, 5.783], [2.386, 6.914, 6.004], [5.187, 4.408, 6.456], [7.48, 7.823, 7.89], [0.077, 9.404, 16.773], [4.714, 9.126, 6.328], [2.556, 3.998, 7.312], [10.307, 0.525, 16.638], [9.902, 3.414, 12.609], [5.417, 4.601, 12.803], [2.977, 2.63, 10.404], [6.7, 4.818, 6.833], [1.29, 4.928, 7.724], [1.89, 8.492, 12.445], [8.773, 9.769, 9.144], [6.431, 5.698, 23.613], [1.181, 8.452, 21.853], [1.638, 2.216, 19.832], [1.173, 5.725, 21.662], [9.862, 4.408, 16.541], [6.964, 7.551, 15.104], [3.174, 1.162, 19.53], [4.685, 8.454, 21.841], [4.684, 0.479, 21.656], [6.432, 0.448, 23.609], [6.503, 2.264, 20.032], [2.929, 5.7, 23.607], [9.934, 9.572, 22.15], [8.18, 1.735, 23.246], [1.581, 3.093, 17.994], [8.18, 6.984, 23.243], [10.359, 2.55, 17.079], [6.573, 5.09, 15.982], [5.332, 1.25, 12.656], [4.681, 1.737, 23.24], [4.68, 3.203, 21.851], [5.127, 0.913, 19.601], [4.922, 4.426, 18.4], [9.931, 8.137, 23.678], [3.311, 1.672, 14.412], [8.423, 2.558, 19.585], [6.429, 8.14, 23.665], [2.902, 4.849, 18.33], [4.681, 6.989, 23.235], [0.794, 2.463, 15.235], [6.429, 2.89, 23.674], [10.227, 1.717, 19.344], [1.177, 3.2, 21.85], [9.928, 5.695, 23.613], [8.187, 8.449, 21.853], [7.755, 5.658, 14.242], [9.926, 4.319, 22.143], [9.928, 2.888, 23.671], [2.672, 3.943, 20.101], [1.386, 6.118, 18.021], [8.611, 6.35, 19.712], [2.928, 4.32, 22.143], [1.186, 8.983, 17.839], [2.934, 8.139, 23.664], [4.898, 7.797, 19.359], [9.934, 0.447, 23.622], [7.696, 9.175, 15.829], [0.432, 9.052, 15.187], [2.929, 2.889, 23.67], [2.934, 9.572, 22.139], [8.187, 0.474, 21.665], [4.682, 5.724, 21.658], [8.094, 6.77, 12.619], [1.179, 1.736, 23.242], [2.936, 0.448, 23.607], [6.779, 6.885, 19.523], [4.834, 7.686, 17.448], [5.97, 9.635, 19.879], [5.536, 3.639, 16.774], [6.431, 4.321, 22.145], [8.178, 3.196, 21.85], [1.178, 6.986, 23.242], [9.291, 4.402, 19.871], [4.05, 9.687, 13.493], [8.178, 5.724, 21.661], [1.556, 7.664, 19.279], [10.057, 7.608, 19.906], [3.066, 8.927, 20.019], [1.177, 0.477, 21.661], [8.317, 2.615, 17.682], [6.438, 9.572, 22.14], [2.482, 3.512, 14.562], [8.796, 7.388, 11.698], [1.754, 6.134, 11.307], [9.11, 8.764, 17.128], [10.353, 0.64, 14.321], [6.182, 10.196, 16.537], [9.157, 2.068, 13.077], [1.24, 5.735, 12.354], [7.085, 1.7, 13.63], [1.184, 5.19, 15.118], [3.909, 4.098, 13.167], [5.258, 1.593, 17.624], [5.024, 6.736, 15.585], [8.392, 7.494, 10.378], [3.698, 4.243, 16.099], [5.702, 5.976, 13.608], [6.223, 1.928, 15.585], [10.042, 7.929, 12.081], [10.383, 5.272, 15.665], [0.836, 7.142, 14.157], [5.899, 1.006, 16.554]]}, "structure_after_r2SCAN": {"cell_angstrom": [10.5, 10.5, 29.0], "elements": "O O Si O O O O Si O O O Si O O O Si O Si Si O O O O O O O Si O Si Si O O O Si O O Si O Si O Si O O O O Si O O Si O Si O O O O Si O O Si O O Si Si O O Si Si O Si Si O O O O Hf O O O O O O O O O Hf Hf O Hf Hf O O Hf O Hf O O O Hf O Hf Hf O O O O O O Hf Hf O O O Hf Hf O O Hf O Hf O O Hf O O O Hf O O O O Hf Hf O Hf O O O Hf O O O O Hf Hf B B O Lu O O O Lu O O O Lu O O O O O B Lu B", "tags": "10001001100001100100101100100110101011111001100111110011100001001111001122121112221222121112211211212121222122111212121122221221111222112111212111111111111111111111", "positions_angstrom": [[6.403, 9.174, 9.97], [10.329, 9.98, 5.547], [3.38, 1.358, 6.25], [6.757, 5.049, 8.444], [0.731, 9.208, 10.028], [6.169, 8.656, 5.747], [4.841, 9.188, 7.93], [3.334, 8.124, 13.137], [9.576, 6.168, 15.277], [3.032, 5.545, 5.322], [8.821, 7.913, 5.623], [7.364, 7.682, 6.291], [7.902, 3.769, 6.475], [3.792, 8.868, 10.107], [0.218, 10.372, 12.34], [0.332, 0.782, 6.366], [10.494, 8.426, 7.656], [4.05, 2.156, 9.285], [10.331, 9.633, 8.745], [9.469, 2.91, 8.472], [9.563, 3.715, 11.05], [4.723, 3.605, 9.072], [4.829, 6.36, 9.535], [4.919, 0.832, 9.738], [10.488, 4.592, 6.767], [1.016, 7.548, 5.357], [10.376, 3.242, 9.746], [3.54, 8.05, 5.985], [9.413, 3.357, 6.911], [3.894, 7.296, 10.45], [1.114, 2.883, 12.546], [0.295, 0.471, 7.969], [0.636, 1.881, 10.241], [10.304, 8.426, 6.025], [2.399, 6.572, 10.239], [1.853, 0.997, 5.93], [0.578, 9.033, 11.634], [3.424, 6.087, 19.489], [3.853, 0.64, 13.168], [9.372, 4.372, 13.573], [1.835, 1.94, 11.347], [9.912, 2.078, 6.043], [6.963, 6.157, 5.987], [5.807, 4.601, 11.151], [0.858, 4.493, 9.249], [3.625, 4.202, 6.088], [1.872, 6.428, 7.488], [8.253, 10.243, 14.511], [7.734, 8.511, 9.335], [4.201, 7.296, 12.024], [5.573, 4.886, 9.587], [2.658, 0.729, 12.019], [3.558, 1.579, 7.857], [3.666, 2.724, 5.399], [6.68, 3.575, 13.359], [4.991, 9.743, 9.431], [3.068, 7.161, 14.395], [4.324, 0.111, 5.783], [2.386, 6.914, 6.004], [5.187, 4.408, 6.456], [7.48, 7.823, 7.89], [0.182, 9.155, 16.708], [4.714, 9.126, 6.328], [2.556, 3.998, 7.312], [10.5, 0.28, 16.562], [9.875, 3.242, 12.593], [5.398, 4.421, 12.749], [2.982, 2.596, 10.407], [6.7, 4.818, 6.833], [1.29, 4.928, 7.724], [1.864, 8.314, 12.394], [8.778, 9.749, 9.166], [6.667, 5.171, 23.449], [1.417, 7.925, 21.688], [1.841, 1.752, 19.674], [1.409, 5.197, 21.497], [9.936, 4.224, 16.62], [6.924, 7.343, 15.124], [3.356, 0.687, 19.389], [4.921, 7.927, 21.677], [4.92, -0.048, 21.492], [6.668, -0.079, 23.444], [6.699, 1.566, 19.898], [3.165, 5.172, 23.443], [10.17, 9.045, 21.986], [8.416, 1.208, 23.081], [1.727, 2.752, 17.886], [8.416, 6.456, 23.079], [10.472, 2.309, 17.016], [6.579, 4.824, 15.88], [5.307, 0.993, 12.636], [4.917, 1.209, 23.075], [4.916, 2.675, 21.686], [5.291, 0.29, 19.405], [5.014, 4.207, 18.245], [10.167, 7.609, 23.513], [3.3, 1.555, 14.385], [8.617, 1.966, 19.513], [6.665, 7.612, 23.5], [2.995, 4.517, 18.266], [4.917, 6.462, 23.07], [0.751, 2.296, 15.124], [6.665, 2.362, 23.51], [10.432, 1.203, 19.247], [1.413, 2.672, 21.686], [10.164, 5.168, 23.449], [8.423, 7.922, 21.688], [7.732, 5.481, 14.219], [10.162, 3.791, 21.979], [10.164, 2.36, 23.506], [2.906, 3.458, 19.961], [1.551, 5.84, 17.881], [8.865, 5.796, 19.529], [3.164, 3.793, 21.979], [1.288, 8.701, 17.764], [3.17, 7.611, 23.5], [5.113, 7.219, 19.343], [10.17, -0.081, 23.458], [7.713, 8.94, 15.871], [0.458, 8.797, 15.105], [3.164, 2.361, 23.506], [3.17, 9.044, 21.975], [8.423, -0.054, 21.501], [4.918, 5.196, 21.493], [8.114, 6.618, 12.603], [1.415, 1.208, 23.078], [3.172, -0.08, 23.442], [7.021, 6.296, 19.363], [4.919, 7.328, 17.441], [6.202, 9.038, 19.765], [5.49, 3.382, 16.604], [6.667, 3.793, 21.98], [8.414, 2.668, 21.686], [1.414, 6.458, 23.077], [9.542, 3.844, 19.747], [3.908, 9.545, 13.579], [8.414, 5.196, 21.497], [1.73, 7.344, 19.172], [10.241, 7.13, 19.793], [3.314, 8.545, 19.882], [1.412, -0.05, 21.497], [8.49, 2.189, 17.623], [6.674, 9.044, 21.975], [2.43, 3.376, 14.459], [8.764, 7.287, 11.677], [1.736, 5.986, 11.172], [9.197, 8.573, 17.086], [10.328, 0.428, 14.297], [6.335, 10.015, 16.792], [9.154, 1.872, 13.025], [1.173, 5.573, 12.19], [7.083, 1.459, 13.569], [1.132, 4.993, 15.042], [3.87, 3.94, 13.057], [5.25, 1.434, 17.57], [4.961, 6.456, 15.545], [8.332, 7.438, 10.372], [3.686, 4.1, 15.978], [5.686, 5.786, 13.566], [6.298, 1.635, 15.546], [10.009, 7.838, 12.045], [10.369, 5.076, 15.682], [0.758, 6.912, 14.056], [5.984, 0.807, 16.598]]}, "run_times": ["melt and quench of 2 cells with the learned potential PET-MAD, 64 runs (164 atoms): 3,859 to 5,714 s each on 4 vCPUs (AMD EPYC, Intel Xeon).", "r²SCAN relaxation, 127 runs (164 atoms): 118 to 786 s each on 16 vCPUs (AMD EPYC, Intel Xeon).", "HSE06 single point, 4 runs (164 atoms): 453 to 815 s each on 16 vCPUs (AMD EPYC, Intel Xeon)."]}